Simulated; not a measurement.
{"formula": "La2InGa", "space_group": "P4/mmm", "property": "surface energy and work function", "of": {"face": "(0 0 1)", "terminations": ["In, with La at 2.06 Å beneath it as cut", "La, with Ga at 1.84 Å beneath it as cut"]}, "method": {"name": "r²SCAN on a slab", "program": "dft", "known_error": "In our r²SCAN tests, work functions were 0.2 eV too low on average and up to 0.7 (37 faces of 16 crystals), and five elements' mean surface energies within 21% of measurement; compounds' are untested."}, "notes": ["The surface stress is rough: in our test on one face of a metal, it went from 0.8 to 1.9 N/m with the mesh and the thickness.", "The cut breaks 27.0 La–In (3.41 Å) bonds per nm², for the two new faces together.", "The slab's two sides differ, so its energy and stress are their means, and any pair of numbers is in the order of the terminations.", "The slab is bare and stoichiometric. A learned potential (PET-OMat) chose its cut and starting positions, from which r²SCAN relaxed it, with its middle held. A reconstruction may have been missed, and no other thickness was tried."], "structure": {"cell": {"a": 3.847, "c": 7.807}, "sites": [["La", "2g", 0, 0, 0.2641], ["In", "1c", 0.5, 0.5, 0], ["Ga", "1d", 0.5, 0.5, 0.5]], "relaxed_in": "r²SCAN", "starting_structure": "a calculated one from the Alexandria database", "slab": {"atoms": 8, "thickness_A": 15.6, "surface_cell": {"a": 3.85, "b": 3.85, "gamma": 90.0}}}, "values": {"mean_surface_energy_J_per_m2": 1.08, "work_function_eV": [3.95, 3.16], "mean_tensile_surface_stress_averaged_over_directions_N_per_m": 1.0, "outer_atoms_move_out_from_slab_middle_A": [{"In": -0.11}, {"La": -0.1}]}, "ground_state": {"method": "r²SCAN", "program": "dft", "energy_above_hull_meV_per_atom": 49, "magnetic_order": "none"}, "run_times": {"this_property": ["The learned potential PET-OMat, first guess at the structure, which DFT may not use (4 atoms): 6 s on 4 vCPUs (AMD EPYC).", "The learned potential PET-OMat, screening and relaxations of candidate slabs, 3 runs (at most 112 atoms): from 26 s (1 face) to 2.5 min (14 faces) on 16 vCPUs (AMD EPYC), summing to 3.8 min.", "r²SCAN relaxation in a fixed cell, 3 runs (cell with vacuum): from 57 s (16 atoms, 50 k-points, 4 steps) to 2.1 min (32 atoms, 30 k-points, 6 steps) on 16 vCPUs (Intel Xeon), summing to 4.8 min.", "r²SCAN relaxation in a fixed cell (8 atoms, 100 k-points, cell with vacuum, 4 steps): 58 s on 4 vCPUs (Intel Xeon).", "r²SCAN single point, 4 runs: from 24 s (8 atoms, 960 k-points) to 2.1 min (32 atoms, 60 k-points, cell with vacuum) on 16 vCPUs (Intel Xeon), summing to 5.5 min.", "r²SCAN single point, 4 runs: from 31 s (4 atoms, 2,025 k-points) to 75 s (8 atoms, 1,020 k-points) on 4 vCPUs (Intel Xeon), summing to 3.7 min.", "Together these used 4.1 vCPU-hours.", "These runs were for 4 cuts of its faces together."]}}